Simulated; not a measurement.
{"formula": "MgAu6Zn5", "space_group": "Cmmm", "property": "Mössbauer parameters", "of": {"nucleus": "197Au"}, "method": {"name": "r²SCAN", "program": "dft", "known_error": "Those of linear gold(I) were 11 to 38% too small, and those of square-planar gold(III) up to 1.9 mm/s off, most of all where the measured one is near zero."}, "notes": ["Spin–orbit coupling is left out, which can move the gradients at and beside Au. In our tests it moved some heavy elements' by next to nothing, and Bi's in Bi₂Se₃ by over half.", "The line was fitted to shifts from −1.47 to +2.45 mm/s, so one outside that range may be further off."], "caution": "Some of these results are doubtful; see the notes after them.", "structure": {"cell": {"a": 4.467, "b": 13.381, "c": 6.38}, "sites": [["Mg", "2a", 0, 0, 0], ["Au", "4l", 0, 0.5, 0.2568], ["Au", "8n", 0, 0.1713, 0.2516], ["Zn", "2d", 0, 0, 0.5], ["Zn", "4i", 0, 0.3375, 0], ["Zn", "4j", 0, 0.3364, 0.5]], "relaxed_in": "r²SCAN", "starting_structure": "a calculated one from the Alexandria database"}, "values": {"sites": {"Au1": {"isomer_shift_mm_per_s": null, "quadrupole_splitting_mm_per_s": 0.33}, "Au2": {"isomer_shift_mm_per_s": null, "quadrupole_splitting_mm_per_s": 0.36}}}, "ground_state": {"method": "r²SCAN", "program": "dft", "energy_above_hull_meV_per_atom": 9, "magnetic_order": "none"}, "notes_on_the_results": {"notes": ["The parameters are for atoms at rest. Velocities are for the γ ray of 77.3 keV. The splitting has the sign of eQVzz, for the ground level's tabulated quadrupole moment Q of +547 mb (Stone, IAEA, INDC(NDS)-0833, 2021). A site's number counts its element's sites in the structure's order.", "At Au1 the isomer shift comes out as +2.63 mm/s.", "At Au1, a coarser mesh of k-points changes the quadrupole splitting by 0.12 mm/s.", "So its gradient, in 10²¹ V/m², isn't given as a value: Vzz = +3.09 along a and η = 0.01.", "At Au2 the isomer shift comes out as +2.13 mm/s.", "At Au2, a coarser mesh of k-points changes the quadrupole splitting by 0.13 mm/s.", "So its gradient, in 10²¹ V/m², isn't given as a value: Vzz = +3.18 at 36° to its shortest bond (to Zn) and η = 0.63.", "By Löwdin's projections in the DFT code, Au1's d orbitals hold 9.80 electrons, and dxy + dx²−y² − (dxz + dyz)/2 − dz² is −0.01, with z along the axis of Vzz; Au2's d orbitals hold 9.80 electrons, and dxy + dx²−y² − (dxz + dyz)/2 − dz² is 0.00, with z along the axis of Vzz. These counts move charge from anions to cations, so they compare only between sites with like neighbours, and to about 0.03 electron. A positive imbalance makes Vzz more positive, but uneven p orbitals, which aren't counted, often outweigh it.", "The isomer shift is against a source in Pt, from the density at the nucleus by a straight line that is fitted to the measured shifts of 12 sites. It misses those by nearly a fifth of their range, so the shift isn't given as a value.", "The remaining notes are on the crystal's structure and ground state.", "The crystal's relaxation began in space group C2/m with 12 atoms in the primitive cell, and ended within 0.03 Å of the higher symmetry of space group Cmmm."]}, "run_times": {"this_property": ["r²SCAN single point with electric field gradients (12 atoms, 960 k-points): 2.4 min on 4 vCPUs (Intel Xeon).", "r²SCAN single point with electric field gradients on a coarser k-mesh as a check (12 atoms, 480 k-points): 49 s on 4 vCPUs (Intel Xeon).", "r²SCAN single point (12 atoms, 480 k-points): 28 s on 16 vCPUs (Intel Xeon).", "Together these used 20 vCPU-minutes."]}}